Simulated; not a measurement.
{"formula": "CoNiIr", "space_group": "Imm2", "property": "relaxed structure and formation energy", "method": {"name": "r²SCAN", "program": "our DFT code", "known_error": "On magnetic metals in our tests, it missed measured formation enthalpies by 0.08 eV per atom and volumes by 2% on average. Its competing phases and elements may have used any of our builds. Put on one zero, their energies agreed within 0.13 meV per atom in nine of ten, but about one magnetic run in fifty ended in another state."}, "notes": ["A learned potential took the relaxation's first steps, and DFT finished it. No distortion of lower symmetry was looked for, except any that an order of spins or orbitals brings, so the crystal may be unstable against one.", "The values with spin–orbit coupling rest on a further run, with no atom moved and the spins started along c. All the others leave it out. In our tests on six compounds, our DFT code and VASP differed by 0.01 eV per atom on average in the coupling's effect on the formation energy.", "The hull is built from a list of measured and predicted phases of these elements, in the same method. Most of those were relaxed by a learned potential and then loosely by DFT, which in a few left the potential's cell as it was.", "In our tests the cohesive energies of 22 transition metals missed by 0.4 eV per atom on average, and a compound carries its elements' errors in proportion.", "The states at the Fermi level are averaged over about 0.1 eV.", "The formation energy is relative to ferromagnetic fcc Co (lower in r²SCAN than its usual form), ferromagnetic fcc Ni and fcc Ir.", "Our list of phases has no other structure of this formula, so none was compared.", "r²SCAN puts the magnetic metals Cr, Fe and Co too low in energy beside many of their compounds, so one that has been made can seem unstable, most of all where that element is among its competing phases. In our tests, the formation energies of CoSb, Co₂P, Zr₂Co, HfCo₂, FeGe, FeSi and Cr₃Si lay about 0.1 to 0.2 eV per atom above measured ones, but those of Pt's alloys with Cr or Fe (CrPt₃, FePt, FePt₃ and Fe₃Pt) lay about as far below.", "The magnetic orders were compared without spin–orbit coupling, which is strong on Ir, and can change which is lowest.", "r²SCAN can give a metal moments that are too large, or that the real one lacks, and can choose the wrong order."], "values": {"formation_energy_eV_per_atom": 0.044, "energy_above_hull_meV_per_atom": 63, "cohesive_energy_eV_per_atom": 5.46, "band_gap_eV": 0.0, "states_at_fermi_level_per_eV_per_atom": 0.99, "unenhanced_sommerfeld_coefficient_mJ_per_K2_per_mol_of_atoms": 2.33, "density_g_per_cm3": 14.16, "volume_Å3_per_atom": 12.11, "magnetic_order": "ferromagnetic", "kind_of_order_is_decided_in_this_method": true, "net_moment_μB_per_formula_unit": 3.42, "formation_energy_with_spin_orbit_eV_per_atom": 0.034, "band_gap_with_spin_orbit_eV": 0.0, "states_at_fermi_level_with_spin_orbit_per_eV_per_atom": 0.97, "dimensions_of_bonding": 3, "is_polar": true, "nearest_neighbours_Å": {"Ni–Ir": 2.55, "Co–Ir": 2.56}, "neighbours": {"Co": "5 Ir (1 at 2.56 and 4 at 2.58 Å), 5 Ni at 2.57 Å and 2 Co at 2.60 Å [cuboctahedron]", "Ni": "5 Ir (1 at 2.55 and 4 at 2.58 Å), 5 Co at 2.57 Å and 2 Ni at 2.60 Å [cuboctahedron]", "Ir": "5 Ni (1 at 2.55 and 4 at 2.58 Å), 5 Co (1 at 2.56 and 4 at 2.58 Å) and 2 Ir at 2.60 Å [cuboctahedron]"}, "lowest_mixture_of_other_formulas": [{"formula": "Co3Ni", "space_group": "P6_3/mmc", "share_of_atoms": 0.444, "formation_energy_eV_per_atom": -0.021, "structure_is_from": "the Materials Project"}, {"formula": "NiIr", "space_group": "I4_1/amd", "share_of_atoms": 0.444, "formation_energy_eV_per_atom": -0.021, "structure_is_from": "Alexandria"}, {"formula": "Ir", "share_of_atoms": 0.111}], "energy_above_that_mixture_meV_per_atom": 63}, "structure": {"cell": {"a": 2.596, "b": 3.648, "c": 7.671}, "sites": [["Co", "2a", 0, 0, 0], ["Ni", "2a", 0, 0, 0.335], ["Ir", "2a", 0, 0, 0.6669]], "relaxed_in": "r²SCAN", "before_relaxation": {"source": "a calculated one from the Alexandria database", "space_group": "Imm2", "cell": {"a": 2.625, "b": 3.605, "c": 7.749}, "sites": [["Co", "2a", 0, 0, 0], ["Ni", "2a", 0, 0, 0.3341], ["Ir", "2a", 0, 0, 0.6647]]}}, "run_times": {"relaxation_and_ground_state": ["The learned potential PET-OMat, first guess at the structure, which DFT may not use (3 atoms): 10 s on 4 vCPUs (AMD EPYC).", "Our DFT code, r²SCAN single point, 15 runs: from 4 s (3 atoms, 1,024 k-points, light settings) to 39 s (6 atoms, 1,260 k-points, spin-polarised) on 4 vCPUs, summing to 4.6 min.", "Our DFT code, r²SCAN single point (12 atoms, 240 k-points, spin-polarised, light settings): 14 s on 16 vCPUs (AMD EPYC).", "Our DFT code, r²SCAN relaxation (3 atoms, 1,125 k-points, spin-polarised, 6 steps): 22 s on 4 vCPUs (AMD EPYC).", "Our DFT code, r²SCAN relaxation, 3 runs (spin-polarised, 6 steps): from 13 s (6 atoms, 528 k-points) to 35 s (3 atoms, 6,000 k-points) on 16 vCPUs, summing to 68 s.", "Our DFT code, r²SCAN single point with band energies (3 atoms, 6,000 k-points, bands at 915 k-points, spin-polarised): 27 s on 16 vCPUs (AMD EPYC).", "Our DFT code, r²SCAN single point with density of states (3 atoms, 3,888 k-points, spin-polarised): 23 s on 16 vCPUs (AMD EPYC).", "Our DFT code, r²SCAN+SOC single point with density of states (3 atoms, 3,888 k-points): 26 s on 16 vCPUs (AMD EPYC).", "Together these used 63 vCPU-minutes."]}}